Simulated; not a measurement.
{"material": "amorphous SiO₂/largely crystalline HfO₂ with an oxide layer of Nd", "family": "dipole layers between amorphous silica and largely crystalline hafnia", "design": {"dopant": "Nd", "codopant": null, "share": 50}, "added_cations_1e14_per_cm2": {"Nd": 7.26}, "method": "Learned potentials made this structure. NEP89 quenched the two films, and PET-MAD relaxed them, and then, with every mass set to 25 u, melted the middle of the stack at 5000 K, held it at 3200 K for 4.5 ps, cooled it to 1400 K in 9 ps and then to 100 K, and relaxed it. r²SCAN in our DFT code at 500 eV (PAW, Γ point, dipole correction) then relaxed it for up to 12 steps, towards 0.12 eV/Å. Atoms tagged 0 stayed where the potentials put them, and those tagged 2 moved as one body. The undoped stacks' and crystalline oxides' values were calculated beforehand in our DFT code, with the same PAW files. A threshold shift is the vacuum step of a blank, which is the same stack with a layer of HfO₂, less this stack's. The learned potential is poor for open 4f shells, so it melted La in place of Nd, and only the DFT relaxation tells the two apart. There Nd is trivalent, with its 4f electrons held in the core, so their levels are left out of the gap.", "check_against_measurements": "This method missed its check: for six elements, differences between mean shifts were 0.32 V off, where 0.25 was allowed and predicting no change gives 0.44. That supports a large change's direction, and not its size. The other quantities are unchecked. No measured shift was compared for Nd.", "limits": "There is no silicon channel, gate metal or fixed charge, and the layer was put at the interface by hand. The potentials have no explicit long-range electrostatics. PET-MAD's energies favour large dipoles more than r²SCAN's do, so it probably exaggerates differences between layers. The slab's free faces can set its gap. The melt's height is fixed by an assumed volume for each oxide, which the added thickness mostly repeats.", "note": "This is one small glass. Its step scatters from glass to glass by 0.6 to 1.2 V, depending on the layer, so only the mean of many is a prediction. A state's shares are as our DFT code divides it among the atoms, and another division would give other shares.", "caution": "Some of these results are doubtful; see the notes after them.", "zero_of_the_shifts": "The blank only adds HfO₂ to HfO₂, which should shift nothing, yet its vacuum step lies 0.26 ± 0.05 V from that of the stack with no layer, for an unknown cause. So the zero of these shifts is unsure by about that much, and those from the blank were mostly more negative than the measured ones.", "threshold_shift_of_all_cells_V": {"mean": -0.508, "standard_error": 0.069, "cells": 127, "mean_from_the_stack_with_no_layer": -0.242}, "r2SCAN": {"vacuum_step_hafnia_less_silica_eV": -2.286, "slab_gap_eV": 3.1, "highest_filled_state_shares": {"O": 0.95, "Si": 0.02, "Hf": 0.0, "Nd": 0.02}, "lowest_empty_state_shares": {"O": 0.4, "Si": 0.0, "Hf": 0.6, "Nd": 0.0}, "threshold_shift_V": 0.715, "largest_force_left_eV_per_angstrom": 0.105, "dopants": {"Nd": {"effective_coordination_number": 5.62, "oxygen_bond_angstrom": 2.399, "share_of_its_oxygens_on_Si": 0.64, "share_of_its_oxygens_on_Hf": 0.39}}, "Si_O_Si_bridges": 40, "oxygens_on_one_Si": 16, "O_O_bonds": 0}, "structure_from_the_learned_potentials": {"cell_angstrom": [10.5, 10.5, 29.0], "elements": "O Si Si O O Si Si O O Si O O O O O O Si Si O O O O O Si O O O O O Si O O Si Si Si O O O O O Si O Si O O Si O Si O O O O O O Si Si Si O Si O Si O O O O O Si Si Si O O O O O O O Hf O O Hf Hf O Hf O Hf O O Hf O O O Hf O O Hf O Hf O O Hf O O O O Hf O O O Hf Hf O O O Hf O Hf O Hf O O O Hf O Hf O Hf O O O Hf O O Hf O O Hf O Hf O O O Hf O O O Nd Nd O Nd O Nd O Nd O O O O Nd O Nd O Nd O O", "tags": "01110110100100100000110011110000010110001101001101000110001101001101100012212112121121211212222111121122221221122221211121122112121112212211212211111111111111111111", "positions_angstrom": [[3.617, 1.126, 7.18], [8.051, 2.53, 14.01], [7.398, 10.303, 14.658], [6.884, 2.099, 12.921], [2.63, 7.328, 5.353], [5.522, 2.945, 12.68], [2.942, 2.502, 11.22], [6.095, 4.151, 5.59], [8.323, 5.091, 10.556], [1.507, 3.139, 5.976], [9.418, 0.23, 5.807], [1.828, 8.233, 9.726], [2.141, 4.634, 5.737], [0.182, 6.115, 5.799], [6.291, 3.317, 9.99], [10.441, 2.784, 5.644], [6.279, 2.517, 5.78], [1.749, 6.162, 6.129], [7.219, 9.412, 6.659], [8.988, 1.961, 7.73], [2.384, 7.214, 11.982], [5.774, 10.156, 14.521], [2.459, 2.173, 5.079], [8.832, 9.543, 6.76], [6.092, 4.429, 12.204], [4.767, 8.219, 11.036], [0.103, 6.39, 10.754], [0.214, 8.814, 11.767], [9.32, 8.074, 6.363], [2.61, 7.685, 8.449], [4.846, 8.746, 6.12], [6.202, 2.205, 7.379], [6.778, 5.261, 6.581], [7.836, 5.483, 14.908], [9.443, 6.507, 6.735], [9.986, 1.191, 10.23], [4.66, 3.086, 14.04], [1.699, 2.822, 7.571], [9.465, 6.393, 8.366], [7.808, 2.2, 5.329], [1.093, 7.713, 11.081], [5.942, 6.061, 10.245], [3.26, 8.761, 5.896], [8.273, 7.751, 10.397], [5.09, 1.649, 5.064], [9.194, 1.832, 6.105], [2.534, 4.051, 11.282], [3.659, 8.209, 12.375], [9.324, 9.931, 8.258], [4.322, 7.526, 13.68], [3.969, 6.852, 8.762], [2.619, 8.9, 7.374], [6.53, 4.688, 8.08], [9.451, 2.616, 13.246], [6.723, 4.731, 10.71], [3.077, 2.262, 8.207], [6.088, 8.315, 7.026], [6.265, 6.781, 6.536], [9.11, 6.47, 9.971], [1.994, 1.827, 12.361], [3.602, 1.123, 5.549], [4.516, 2.16, 11.676], [8.343, 5.433, 6.236], [1.749, 6.509, 7.737], [7.921, 1.319, 15.138], [6.397, 6.198, 14.774], [5.746, 3.326, 8.457], [8.989, 0.883, 9.012], [5.177, 7.339, 9.703], [5.972, 8.356, 8.659], [3.092, 10.142, 5.046], [4.138, 3.494, 8.307], [1.434, 0.798, 18.235], [0.379, 7.884, 21.93], [0.428, 9.635, 23.885], [9.418, 9.718, 19.783], [1.793, 9.634, 22.41], [6.844, 7.841, 18.167], [3.423, 9.706, 16.394], [7.042, 2.627, 22.429], [0.202, 7.91, 19.77], [5.631, 0.882, 21.94], [0.679, 1.36, 16.298], [3.892, 0.591, 19.065], [9.634, 4.378, 23.521], [1.582, 7.846, 18.179], [8.486, 9.631, 23.95], [0.326, 4.414, 19.758], [1.954, 4.426, 18.327], [8.153, 4.377, 22.142], [8.424, 5.936, 16.371], [7.042, 6.128, 22.428], [3.229, 9.632, 23.945], [8.488, 6.131, 23.95], [1.793, 2.633, 22.408], [6.446, 9.607, 20.29], [5.687, 7.755, 19.83], [9.737, 4.714, 18.095], [9.214, 5.565, 14.025], [7.045, 9.629, 22.424], [1.536, 9.592, 20.228], [4.654, 2.984, 18.957], [5.672, 2.627, 23.901], [5.627, 4.377, 21.942], [1.792, 6.134, 22.41], [2.908, 7.884, 22.126], [1.614, 6.19, 20.228], [8.157, 7.879, 22.137], [9.632, 7.88, 23.52], [5.815, 4.368, 19.811], [6.95, 6.172, 20.278], [5.628, 7.873, 21.942], [8.487, 2.627, 23.954], [9.634, 0.88, 23.519], [5.673, 6.126, 23.901], [2.751, 9.603, 18.225], [0.377, 4.382, 21.929], [5.742, 0.969, 19.744], [7.518, 0.621, 9.68], [10.177, 3.007, 16.094], [0.429, 2.633, 23.886], [2.811, 2.467, 18.479], [6.818, 2.611, 20.33], [4.375, 4.381, 23.523], [5.672, 9.63, 23.891], [2.929, 6.297, 18.458], [9.694, 2.573, 19.545], [2.911, 0.881, 22.124], [6.949, 0.663, 18.197], [4.376, 7.88, 23.523], [4.474, 5.903, 19.668], [9.599, 6.17, 20.056], [0.113, 0.83, 19.834], [2.906, 4.386, 22.126], [0.428, 6.131, 23.887], [8.285, 9.564, 17.919], [0.382, 0.887, 21.928], [4.377, 0.88, 23.521], [9.581, 0.526, 17.396], [1.671, 2.606, 20.231], [8.159, 0.88, 22.134], [8.28, 6.175, 18.446], [3.23, 2.632, 23.937], [3.23, 6.134, 23.942], [1.651, 4.918, 14.215], [0.473, 4.345, 12.39], [8.265, 2.703, 17.506], [3.243, 9.718, 12.636], [0.074, 0.457, 12.381], [7.698, 9.323, 15.953], [7.197, 9.577, 11.136], [1.089, 0.468, 14.658], [3.459, 0.764, 14.304], [7.576, 3.804, 14.939], [2.53, 2.249, 16.498], [8.177, 10.007, 13.269], [4.115, 8.206, 18.703], [0.241, 5.273, 15.968], [3.611, 6.229, 16.578], [5.338, 8.172, 15.884], [2.825, 1.784, 9.736], [3.938, 5.289, 14.385], [9.456, 7.856, 18.08], [6.968, 4.571, 18.231]]}, "structure_after_r2SCAN": {"cell_angstrom": [10.5, 10.5, 29.0], "elements": "O Si Si O O Si Si O O Si O O O O O O Si Si O O O O O Si O O O O O Si O O Si Si Si O O O O O Si O Si O O Si O Si O O O O O O Si Si Si O Si O Si O O O O O Si Si Si O O O O O O O Hf O O Hf Hf O Hf O Hf O O Hf O O O Hf O O Hf O Hf O O Hf O O O O Hf O O O Hf Hf O O O Hf O Hf O Hf O O O Hf O Hf O Hf O O O Hf O O Hf O O Hf O Hf O O O Hf O O O Nd Nd O Nd O Nd O Nd O O O O Nd O Nd O Nd O O", "tags": "01110110100100100000110011110000010110001101001101000110001101001101100012212112121121211212222111121122221221122221211121122112121112212211212211111111111111111111", "positions_angstrom": [[3.617, 1.126, 7.18], [8.429, 2.522, 13.654], [7.784, 10.323, 14.296], [7.242, 2.106, 12.598], [2.63, 7.328, 5.353], [5.79, 2.799, 12.555], [3.249, 2.451, 11.184], [6.095, 4.151, 5.59], [8.342, 5.069, 10.503], [1.507, 3.139, 5.976], [9.418, 0.23, 5.807], [1.812, 8.232, 9.716], [2.141, 4.634, 5.737], [0.182, 6.115, 5.799], [6.311, 3.297, 9.972], [10.441, 2.784, 5.644], [6.279, 2.517, 5.78], [1.749, 6.162, 6.129], [7.219, 9.412, 6.659], [8.988, 1.961, 7.73], [2.542, 7.077, 11.845], [6.206, 10.065, 13.919], [2.459, 2.173, 5.079], [8.832, 9.543, 6.76], [6.127, 4.373, 12.143], [4.848, 8.278, 10.948], [0.198, 6.263, 10.689], [0.34, 8.628, 11.872], [9.32, 8.074, 6.363], [2.61, 7.685, 8.449], [4.846, 8.746, 6.12], [6.202, 2.205, 7.379], [6.778, 5.261, 6.581], [8.289, 5.495, 14.4], [9.443, 6.507, 6.735], [10.256, 1.19, 10.072], [4.999, 2.913, 13.95], [1.699, 2.822, 7.571], [9.465, 6.393, 8.366], [7.808, 2.2, 5.329], [1.166, 7.588, 11.067], [5.937, 6.054, 10.251], [3.26, 8.761, 5.896], [8.358, 7.721, 10.44], [5.09, 1.649, 5.064], [9.194, 1.832, 6.105], [3.099, 4.042, 11.287], [3.729, 8.187, 12.22], [9.324, 9.931, 8.258], [4.516, 7.502, 13.445], [3.969, 6.852, 8.762], [2.619, 8.9, 7.374], [6.53, 4.688, 8.08], [9.832, 2.518, 12.903], [6.754, 4.728, 10.648], [3.077, 2.262, 8.207], [6.088, 8.315, 7.026], [6.265, 6.781, 6.536], [9.163, 6.439, 9.972], [2.192, 1.897, 12.28], [3.602, 1.123, 5.549], [4.761, 1.893, 11.65], [8.343, 5.433, 6.236], [1.749, 6.509, 7.737], [8.244, 1.349, 14.826], [6.915, 6.289, 14.153], [5.746, 3.326, 8.457], [9.092, 0.889, 9.016], [5.202, 7.331, 9.666], [5.972, 8.356, 8.659], [3.092, 10.142, 5.046], [4.138, 3.494, 8.307], [1.875, 0.735, 17.684], [0.898, 7.849, 21.312], [0.947, 9.6, 23.267], [9.847, 9.65, 19.361], [2.313, 9.598, 21.792], [7.202, 7.763, 17.574], [3.945, 9.625, 15.854], [7.562, 2.592, 21.811], [0.657, 7.866, 19.182], [6.15, 0.846, 21.322], [0.981, 1.33, 15.853], [4.316, 0.548, 18.459], [10.153, 4.343, 22.903], [1.987, 7.76, 17.532], [9.005, 9.596, 23.332], [0.799, 4.377, 19.167], [2.372, 4.396, 17.687], [8.673, 4.342, 21.524], [8.864, 6.011, 15.842], [7.562, 6.093, 21.81], [3.748, 9.596, 23.326], [9.007, 6.096, 23.332], [2.312, 2.598, 21.789], [7.005, 9.572, 19.579], [6.099, 7.693, 19.236], [10.122, 4.677, 17.575], [9.697, 5.461, 13.553], [7.565, 9.594, 21.806], [1.997, 9.538, 19.622], [5.096, 2.915, 18.402], [6.192, 2.592, 23.283], [6.146, 4.341, 21.324], [2.311, 6.098, 21.792], [3.428, 7.849, 21.508], [2.108, 6.152, 19.635], [8.676, 7.844, 21.519], [10.152, 7.845, 22.902], [6.265, 4.326, 19.196], [7.414, 6.133, 19.684], [6.147, 7.837, 21.324], [9.006, 2.592, 23.336], [10.154, 0.845, 22.901], [6.192, 6.09, 23.283], [3.168, 9.544, 17.628], [0.896, 4.347, 21.311], [6.148, 0.981, 19.142], [7.689, 0.659, 9.808], [10.53, 3.007, 15.618], [0.949, 2.598, 23.268], [3.254, 2.404, 17.883], [7.297, 2.59, 19.719], [4.895, 4.346, 22.904], [6.191, 9.594, 23.273], [3.392, 6.253, 17.842], [10.162, 2.564, 19.027], [3.43, 0.846, 21.506], [7.322, 0.756, 17.606], [4.895, 7.845, 22.904], [4.937, 5.852, 19.061], [10.076, 6.137, 19.508], [0.518, 0.768, 19.222], [3.426, 4.35, 21.508], [0.948, 6.096, 23.269], [8.568, 9.557, 17.593], [0.901, 0.852, 21.31], [4.896, 0.845, 22.903], [9.963, 0.525, 17.116], [2.164, 2.586, 19.626], [8.678, 0.844, 21.516], [8.715, 6.154, 17.9], [3.749, 2.597, 23.319], [3.749, 6.099, 23.324], [2.039, 4.804, 13.9], [0.821, 4.196, 12.136], [8.68, 2.694, 17.026], [3.2, 9.66, 12.435], [0.41, 0.332, 12.104], [8.03, 9.353, 15.592], [7.264, 9.54, 11.159], [1.36, 0.272, 14.354], [3.756, 0.704, 14.025], [7.976, 3.835, 14.538], [2.889, 2.13, 15.93], [8.659, 10.091, 12.959], [4.471, 8.164, 18.238], [0.61, 5.27, 15.521], [4.192, 6.158, 16.036], [5.814, 8.052, 15.324], [2.94, 1.744, 9.732], [4.236, 5.186, 13.822], [9.817, 7.881, 17.597], [7.388, 4.55, 17.622]]}, "notes_on_the_results": {"known_limit": "Where our DFT code holds a lanthanide's 4f shell in the core, it uses pslibrary's PAW files with an added f projector. That projector was set by agreement with VASP, so a repeat in VASP isn't wholly independent. "}, "run_times": ["melt and quench of 2 cells with the learned potential PET-MAD, 64 runs (164 atoms): 2,869 to 5,592 s each on 4 vCPUs (AMD EPYC, Intel Xeon).", "r²SCAN relaxation in our DFT code, 127 runs (164 atoms): 146 to 1,504 s each on 16 vCPUs (AMD EPYC, Intel Xeon).", "HSE06 single point in our DFT code, 4 runs (164 atoms): 504 to 680 s each on 16 vCPUs (AMD EPYC, Intel Xeon)."]}